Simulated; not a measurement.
{"property": "how strain changes a hop's barrier", "host": "zinc-blende ZnS", "formula": "ZnS", "defect": "Si on a site of Zn paired with a vacancy of Zn", "symbol": "Si_Zn–v_Zn", "method": "Plane-wave PAW DFT, in a supercell of 256 sites with one k-point away from Γ, Gaussian smearing of 0.01 eV and no symmetry, at 0 K and without vibrations, dispersion or spin–orbit coupling. The starts are the lowest form and the highest saddle of the lowest path for long-range travel that a search with elastic bands had found in r²SCAN, without strain and with an older build. That path keeps the vacancy within 5.3 Å of the guest. r²SCAN relaxed the atoms to 0.005 eV/Å without strain, and to 0.01 at each strain of the series. The saddle, to twice those forces, came from a minimum-mode search that tested its curvature and order once but not its ends, and was mostly followed by relaxations across that mode and our own Newton steps along it. HSE06 and PBEsol each moved the atoms again, without strain. Each method has its own lattice and elastic constants, and its cutoff's middle is 450 eV in r²SCAN, 390 eV in HSE06 and 390 eV in PBEsol. Each relaxed cell was searched for lower electronic states. A strained one starts from the unstrained structure and magnetic order, so another form may come lower under strain. Dipoles come from the stress less the perfect supercell's, averaged over the defect's own symmetry.", "known_error": "This kind missed its check against measurements. The main methods missed five measured migration volumes, all small, by 93% of their mean size on average. Only one was in a host with a gap, germanium, where r²SCAN has the right sign but over twice the size. No saddle's anisotropy was checked. A migration volume can depend on the supercell's size, mostly in oxides and Ge. In r²SCAN a larger supercell changed 13 of 77 migration volumes by over 10% and 0.5 Å³, with a median of 19% among those. Ten of them were among the 32 in oxides, and two among the five in Ge.", "definitions": "Strain and stress are positive in tension. The conventional cell's a lies along x and its b in the plane of x and y, and tensors are listed as xx, yy, zz, yz, xz and xy. The elastic dipole is minus the formation energy's slope in the strain, with the atoms' chemical potentials fixed. The relaxation volume is that energy's slope in the pressure, where 1 Å³ is 6.24 meV/GPa. It's the crystal's change of volume at a fixed number of sites. An atom's listed neighbours are only its nearest, and may leave out bonds that are over about a tenth longer. So these volumes and the series leave out the new site that a vacancy's atom may take elsewhere, which its formation volume and enthalpy would include. The barrier is the saddle's energy over the lowest form's, which needn't lie beside it, and leaves out the defect's formation. The migration dipole is the saddle's less the mean over the lowest form's orientations, and a positive migration volume means that pressure raises the barrier. Under biaxial strain the crystal is a film on the named plane with a free face, and under uniaxial stress a bar along the named direction with free sides, both by linear elasticity. Slopes are for the printed orientation under each equivalent plane or direction. The series takes at each sign the one that lowers the energy most, as if the defect could turn, and does so for the form and the saddle separately, so it gives the easiest copy of this hop, which needn't be enough for long-range travel. The barrier's slopes hold only while a strain splits the lowest form's orientations by less than kT.", "notes": ["This charge needn't be the stable one at a given Fermi level."], "host_crystal": {"space_group": "F-43m", "a_b_c_Å": {"r²SCAN": [5.39, 5.39, 5.39], "HSE06": [5.425, 5.425, 5.425], "PBEsol": [5.357, 5.357, 5.357]}, "volume_per_atom_Å3": {"r²SCAN": 19.58, "HSE06": 19.96, "PBEsol": 19.21}, "bulk_modulus_GPa": {"r²SCAN": 79, "HSE06": 75, "PBEsol": 79}, "elastic_constants_in_r²SCAN_GPa": {"C11": 107, "C12": 64, "C44": 50}, "band_gap_eV": {"r²SCAN": 2.71, "HSE06": 3.28, "PBEsol": 2.09}, "gap_under_pressure_meV_per_GPa": {"r²SCAN": 58.5, "HSE06": 63.2, "PBEsol": 54.6}}, "lowest_form": {"charge": 0, "net_spin_μB": 0, "structure_in_r²SCAN": {"point_group_within_0.04_Å": "m", "in_words": "One Si has 4 S at 2.10 to 2.19 Å, and lies on a site of Zn, which in the perfect crystal has 4 neighbours at a mean 2.33 Å. A site of Zn, which in the perfect crystal has 4 neighbours at a mean 2.33 Å, is empty, with 3 S at 2.21 to 2.23 Å and 1 S at 2.39 Å from its middle.", "nearest_atoms_Å": ["Si 1.35 -1.35 -0.03", "S 0.11 -0.11 -1.19", "S 0.11 -2.60 1.26", "S 2.60 -0.11 1.26", "S 2.64 -2.64 -1.23", "S -2.65 0.07 1.29", "S -0.07 2.65 1.29", "S -2.63 2.63 -1.27"]}, "Bader_charges_and_volumes_in_r²SCAN": "Si +2.66 e and 6.2 Å³; the perfect host's S -0.97 e and 26.1 Å³; the perfect host's Zn +0.97 e and 13.1 Å³", "elastic_dipole_eV": {"r²SCAN": [-4.0, -4.0, -4.9, 0.1, -0.1, -0.8], "HSE06": [-3.5, -3.5, -4.5, 0.1, -0.1, -1.0], "PBEsol": [-4.8, -4.8, -5.7, 0.1, -0.1, -0.8]}, "relaxation_volume_Å3": {"r²SCAN": -8.7, "HSE06": -8.2, "PBEsol": -10.4}}, "saddle": {"charge": 0, "net_spin_μB": 0, "structure_in_r²SCAN": {"point_group_within_0.04_Å": "1", "in_words": "One Si lies between the sites, with 1 S at 2.08 Å and 2 S at 2.32 to 2.35 Å. A site of Zn, which in the perfect crystal has 4 neighbours at a mean 2.33 Å, is empty, with 3 S at 2.12 to 2.23 Å and 1 S at 2.39 Å from its middle. A site of Zn, which in the perfect crystal has 4 neighbours at a mean 2.33 Å, is empty, with 3 S at 2.14 to 2.22 Å and 1 S at 2.42 Å from its middle. The host's other largest moves are S by 0.39 Å, S by 0.38 Å and S by 0.30 Å.", "nearest_atoms_Å": ["Si 0.13 -0.05 0.40", "S -0.04 0.02 -1.67", "S -0.09 -2.28 1.10", "S -0.02 2.35 1.10", "S 2.33 0.06 1.11", "S -2.50 0.01 1.11", "S -2.68 2.64 -1.50", "S 2.57 -2.59 -1.51"]}, "Bader_charges_and_volumes_in_r²SCAN": "Si +2.20 e and 8.5 Å³", "elastic_dipole_eV": {"r²SCAN": [-9.4, -11.5, -2.5, 0.1, -0.5, 0.3], "HSE06": [-9.7, -12.1, -2.5, 0.0, -0.3, -0.1], "PBEsol": [-6.6, -12.3, -2.7, 0.1, -0.9, 0.4]}, "relaxation_volume_Å3": {"r²SCAN": -15.9, "HSE06": -17.3, "PBEsol": -14.6}}, "hop": {"largest_moves_between_its_ends": "Si by (-2.7, 2.7, 0.0) Å", "barrier_eV": {"r²SCAN": 2.25, "HSE06": 2.37, "PBEsol": 1.98}, "migration_dipole_eV": {"r²SCAN": [-5.1, -7.3, 1.8, 0.1, -0.5, 0.3], "HSE06": [-5.9, -8.3, 1.4, 0.0, -0.3, -0.1], "PBEsol": [-1.4, -7.2, 2.5, 0.1, -0.9, 0.4]}, "migration_volume_Å3": {"r²SCAN": -7.2, "HSE06": -9.1, "PBEsol": -4.2}, "slopes_of_the_barrier": {"meV_per_%_of_biaxial_strain": {"(0 0 1)": {"r²SCAN": 145, "HSE06": 158, "PBEsol": 116}, "(0 1 0)": {"r²SCAN": -54, "HSE06": -52, "PBEsol": -97}, "(1 0 0)": {"r²SCAN": -6, "HSE06": -1, "PBEsol": 30}}, "meV_per_%_of_strain_under_uniaxial_stress": {"[1 1 0]": {"r²SCAN": 71, "HSE06": 81, "PBEsol": 55}, "[1 -1 0]": {"r²SCAN": 78, "HSE06": 79, "PBEsol": 64}, "[1 0 -1]": {"r²SCAN": -32, "HSE06": -30, "PBEsol": -59}, "[0 1 1]": {"r²SCAN": -4, "HSE06": 0, "PBEsol": 14}, "[0 1 -1]": {"r²SCAN": -2, "HSE06": 0, "PBEsol": 17}, "[1 0 1]": {"r²SCAN": -23, "HSE06": -23, "PBEsol": -41}}}, "classical_rates_with_an_assumed_prefactor_of_1e13_per_s": {"at_400_°C": {"log10_of_hops_per_s": {"r²SCAN": -3.9, "HSE06": -4.7, "PBEsol": -1.8}, "factor_at_1_GPa_of_pressure": {"r²SCAN": 2.2, "HSE06": 2.7, "PBEsol": 1.6}, "range_of_the_methods_in_decades": 2.9}}}, "agreement_of_the_methods": "Each of the defect's volumes and slopes has 3 methods. Of the 12 that aren't close to zero, they differ on the sign of 3 (the biaxial slope for the barrier on (1 0 0), the uniaxial slope for the barrier on [0 1 1] and the uniaxial slope for the barrier on [0 1 -1]), and their range is a median 45% of the largest size.", "series_in_r²SCAN": {"hydrostatic_pressure": {"volume_change_%": [-1.5, 0.0, 1.5], "pressure_GPa": [1.22, 0.0, -1.14], "lowest_form": {"change_in_formation_energy_meV": [-73, 0, 55], "mean_distance_from_Si_to_its_4_nearest_S_Å": [2.158, 2.164, 2.169], "mean_distance_from_an_empty_site_of_Zn_to_its_neighbours_Å": [2.225, 2.263, 2.302]}, "saddle": {"change_in_formation_energy_meV": [-123, 0, 111], "mean_distance_from_Si_to_its_2_nearest_S_Å": [2.176, 2.199, 2.23], "mean_distance_from_an_empty_site_of_Zn_to_its_neighbours_Å": [2.215, 2.234, 2.253]}, "barrier_eV": [2.202, 2.252, 2.308]}, "biaxial_strain_on_(0 0 1)_unless_another_is_named": {"strain_%": [-2.0, -1.0, 0.0, 1.0, 2.0], "stress_GPa": [-2.03, -0.98, 0.0, 0.92, 1.78], "volume_change_per_unit_strain": 0.8, "lowest_form": {"plane": ["(0 1 0)", "(0 1 0)", null, "(0 0 1)", "(0 0 1)"], "change_in_formation_energy_meV": [-105, -47, 0, 14, 17], "mean_distance_from_Si_to_its_4_nearest_S_Å": [2.157, 2.16, 2.164, 2.166, 2.168], "mean_distance_from_an_empty_site_of_Zn_to_its_neighbours_Å": [2.227, 2.245, 2.263, 2.287, 2.312]}, "saddle": {"plane": ["(0 0 1)", "(0 0 1)", null, "(0 1 0)", "(0 1 0)"], "change_in_formation_energy_meV": [-366, -181, 0, -16, -52], "mean_distance_from_Si_to_its_2_nearest_S_Å": [2.165, 2.181, 2.199, 2.299, 2.337], "mean_distance_from_an_empty_site_of_Zn_to_its_neighbours_Å": [2.215, 2.224, 2.234, 2.242, 2.257]}, "barrier_eV": [1.991, 2.118, 2.252, 2.222, 2.183]}, "uniaxial_stress_along_[1 1 0]_unless_another_is_named": {"strain_%": [-1.0, 0.0, 1.0], "stress_GPa": [-0.99, 0.0, 0.96], "volume_change_per_unit_strain": 0.41, "lowest_form": {"direction": ["[0 1 -1]", null, "[1 -1 0]"], "change_in_formation_energy_meV": [-24, 0, -1], "mean_distance_from_Si_to_its_4_nearest_S_Å": [2.162, 2.164, 2.164], "mean_distance_from_an_empty_site_of_Zn_to_its_neighbours_Å": [2.253, 2.263, 2.277]}, "saddle": {"direction": ["[1 -1 0]", null, "[1 0 -1]"], "change_in_formation_energy_meV": [-98, 0, -11], "mean_distance_from_Si_to_its_2_nearest_S_Å": [2.189, 2.199, 2.251], "mean_distance_from_an_empty_site_of_Zn_to_its_neighbours_Å": [2.226, 2.234, 2.236]}, "barrier_eV": [2.178, 2.252, 2.242]}}, "run_times": ["r²SCAN relaxation and search for lower states of the perfect supercell, in the DFT code (256 atoms): 191 s on 32 vCPUs (AMD EPYC).", "r²SCAN relaxation and search for lower states, in the DFT code (255 atoms): 278 s on 32 vCPUs (AMD EPYC 9755).", "r²SCAN relaxations and searches for lower states under strain of the perfect supercell, in the DFT code, 6 runs (256 atoms): 303 to 923 s each on 32 vCPUs (AMD EPYC, Intel Xeon).", "r²SCAN relaxations and searches for lower states under strain, in the DFT code (255 atoms): 2,554 s on 32 vCPUs (AMD EPYC 9755).", "r²SCAN saddle search and search for lower states, in the DFT code (255 atoms): 1,019 s on 32 vCPUs (Intel Xeon).", "r²SCAN saddle searches and searches for lower states under strain, in the DFT code (255 atoms): 2,972 s on 32 vCPUs (AMD EPYC).", "HSE06 relaxation and search for lower states of the perfect supercell, in the DFT code (256 atoms): 50 s on one H200.", "HSE06 relaxation and search for lower states, in the DFT code (255 atoms): 58 s on one H100.", "HSE06 saddle search and search for lower states, in the DFT code (255 atoms): 80 s on one H100.", "PBEsol relaxation and search for lower states of the perfect supercell, in the DFT code (256 atoms): 278 s on 16 vCPUs (Intel Xeon).", "PBEsol relaxation and search for lower states, in the DFT code (255 atoms): 310 s on 16 vCPUs (AMD EPYC 9755).", "PBEsol saddle search and search for lower states, in the DFT code (255 atoms): 595 s on 16 vCPUs (AMD EPYC 9755)."]}